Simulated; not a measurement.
{"formula": "LaAu2", "space_group": "I4_1/amd", "property": "Bader charges", "method": {"name": "r²SCAN, with Bader's analysis of the density", "program": "our DFT code", "known_error": "In our tests on over 100 crystals, our DFT code's and VASP's mean charges of an element differed by 0.01 e in the median, and by about 0.3 e at most, in perchlorates, where our DFT code's match a calculation with all the electrons."}, "notes": ["A Bader charge is not an oxidation state: in a salt it's usually smaller, and in an alloy it also counts how the atoms share the space.", "Our own script averages the atoms' charges, and gives any maximum of the density on a bond between two like atoms of a non-metal or metalloid to those atoms.", "Electrons between the atoms, as in an electride, count as an atom's unless the density has a maximum there.", "The values leave out spin–orbit coupling."], "caution": "The crystal's structure or ground state is in some doubt; see the notes after the results.", "structure": {"origin_choice": 2, "cell": {"a": 4.092, "c": 18.116}, "sites": [["La", "4a", 0, 0.75, 0.125], ["Au", "8e", 0, 0.25, 0.2992]], "relaxed_in": "r²SCAN", "starting_structure": "a calculated one from the Alexandria database"}, "values": {"mean_charges_e": {"La": 1.69, "Au": -0.85}, "mean_basin_volumes_Å3": {"La": 22.3, "Au": 26.8}}, "ground_state": {"method": "r²SCAN", "program": "our DFT code", "energy_above_hull_meV_per_atom": 43, "magnetic_order": "none"}, "notes_on_the_results": {"notes": ["The remaining notes are on the crystal's structure and ground state.", "The crystal lies 43 meV per atom above another structure of this formula, one built by analogy with a form of LaCu₂, in space group P6/mmm.", "Another structure of this formula, one from the Materials Project in space group Imma, lies 41 meV per atom below the crystal."]}, "run_times": {"this_property": ["Our DFT code, r²SCAN single point with Bader charges (6 atoms, 576 k-points): 30 s on 4 vCPUs (Intel Xeon)."]}}